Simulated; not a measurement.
{"material": "amorphous Al₃₄Ba₃₀La₂₈Si₈ oxide", "nominal_atomic_percent": {"Al": 14.23, "Ba": 12.55, "La": 11.72, "O": 58.16, "Si": 3.35}, "how_its_cells_were_made": "The learned potential PET-MAD-S 1.6 cooled 6 melts of about 100 atoms (starting temperature 3900 to 4300 K) at 85 to 95 K/ps, with its pressure corrected to DFT's, to 45% of their starting temperature, and then to 300 K in a few ps. VASP, in r²SCAN+rVV10 without spin, then relaxed each glass's atoms and volume at 0 K. Springs kept the hot anions from pairing. So fast a quench leaves more disorder than a real glass has, and the composition may really crystallise or unmix.", "cell": "Number 2 of 6. One cell's values scatter about the glass's.", "atoms_in_the_cell": {"Al": 14, "Ba": 12, "La": 12, "O": 59, "Si": 4}, "structure": {"method": "A learned potential's quench, last relaxed in r²SCAN+rVV10 by our DFT code.", "cubic_cell_side_angstrom": 11.734, "positions_angstrom": {"Al": [[6.68, 3.18, 6.17], [10.37, 5.62, 8.38], [2.82, 7.75, 4.89], [2.39, 9.49, 11.0], [1.6, 1.55, 7.24], [1.7, 4.61, 2.08], [3.0, 11.28, 1.51], [6.03, 0.38, 5.84], [7.22, 5.08, 8.6], [11.49, 8.53, 9.96], [3.91, 8.31, 1.6], [10.91, 2.37, 2.94], [4.05, 2.27, 7.41], [9.95, 11.25, 1.98]], "Ba": [[8.68, 7.2, 10.92], [9.18, 3.29, 11.35], [9.64, 2.09, 6.92], [4.92, 5.44, 11.4], [6.43, 1.85, 9.63], [0.93, 4.87, 5.16], [10.0, 5.58, 2.35], [3.02, 1.92, 4.03], [11.18, 8.33, 6.65], [8.14, 10.39, 8.02], [3.21, 10.5, 7.85], [2.62, 2.19, 10.84]], "La": [[1.02, 5.96, 11.09], [7.04, 10.61, 0.84], [0.07, 11.5, 4.48], [8.54, 6.05, 5.74], [8.63, 9.44, 4.38], [5.75, 7.94, 6.6], [3.44, 5.19, 7.99], [7.51, 1.95, 3.32], [4.63, 10.21, 3.95], [4.95, 4.97, 4.14], [10.77, 11.66, 10.35], [0.73, 8.4, 2.24]], "O": [[1.09, 7.73, 4.87], [2.6, 8.15, 0.46], [9.12, 0.83, 9.24], [1.28, 9.35, 9.62], [10.72, 5.57, 6.66], [7.18, 4.74, 10.3], [5.03, 2.83, 11.6], [9.35, 3.02, 2.39], [10.38, 5.36, 11.61], [1.94, 10.95, 0.17], [2.35, 11.15, 3.14], [3.95, 9.77, 10.28], [11.58, 2.26, 10.65], [6.44, 10.41, 5.71], [5.16, 7.07, 1.81], [1.58, 0.21, 6.14], [2.87, 4.52, 3.38], [11.52, 8.18, 11.68], [7.5, 3.6, 7.64], [10.21, 9.54, 9.34], [2.84, 1.2, 8.41], [8.68, 6.08, 8.38], [8.05, 8.2, 6.41], [0.44, 3.55, 2.71], [2.45, 2.93, 6.54], [1.28, 4.1, 9.27], [4.35, 10.06, 1.52], [11.31, 6.94, 9.12], [11.12, 0.79, 2.21], [10.1, 10.59, 5.81], [9.73, 7.32, 4.35], [4.44, 3.32, 8.78], [6.67, 9.08, 2.74], [7.8, 6.84, 1.71], [4.94, 3.27, 6.02], [6.29, 8.62, 11.16], [6.3, 11.04, 10.3], [0.82, 6.16, 2.02], [5.38, 3.07, 2.55], [8.42, 11.49, 2.87], [0.14, 1.93, 8.11], [5.22, 0.65, 4.3], [10.4, 3.93, 8.93], [7.28, 4.1, 4.8], [3.78, 1.15, 1.45], [3.08, 6.27, 9.8], [3.18, 8.19, 3.2], [5.15, 0.84, 7.27], [3.71, 9.02, 5.74], [7.35, 1.54, 5.77], [5.76, 9.17, 8.53], [9.37, 11.0, 0.35], [6.48, 1.13, 1.23], [11.01, 1.99, 4.67], [10.7, 9.9, 2.86], [6.46, 6.91, 4.13], [5.91, 5.92, 7.74], [2.36, 4.4, 0.49], [3.56, 6.31, 5.64]], "Si": [[5.14, 2.08, 1.27], [6.59, 7.44, 2.56], [5.56, 9.59, 10.09], [0.03, 3.1, 9.27]]}}, "density": {"method": "The volume that VASP's r²SCAN+rVV10 gave after the learned potential's quench.", "known_error": "It was 4% from the measured density (root mean square) in 45 oxide glasses and dense films.", "g_per_cm3": 4.88}, "thermal_conductivity": {"method": "Calculated by the harmonic theory of Allen and Feldman, in r²SCAN+rVV10 without spin, by our plane-wave PAW DFT code. That relaxed the cell's atoms again at its volume, to 0.003 eV/Å, and found its force constants by perturbation theory, at 500 eV and Γ. They were interpolated to 4×4×4 wavevectors, with the long-ranged forces of the Born charges. A mode's diffusivity sums its couplings to the others by the heat flux, and we gave that sum's delta function a Gaussian's standard deviation of 0.97 meV, which is four spacings of the lower half of the modes. The modes have Bose–Einstein statistics, and the structure is frozen at every temperature. Anharmonicity, the long free paths of sound waves, any electrons' heat and a film's interfaces are left out.", "known_error": "It usually reads low, and it failed its check on films. For about 55 bulk oxide glasses at room temperature, it gave a median 0.8 of the measured value, and 0.65 to 1.1 for eight in ten. About a quarter of those were measured as diffusivities, which we multiplied by our own heat capacities. For 19 oxide and nitride films the median was 0.8 too, but that range was 0.5 to 1.6, and it predicted the changes between one laboratory's films no better than assuming none. In–Zn and In–Ga–Zn oxides read 0.45 to 0.75, and no oxide of Hf or Zr could be checked. Other temperatures are nearly unchecked, and the cold values can be much lower still, as Si₃N₄'s was at 100 K.", "at_300_k_w_per_m_k": 0.577, "along_x_y_and_z_at_300_k_w_per_m_k": [0.608, 0.57, 0.553], "by_temperature_w_per_m_k": {"100 K": 0.333, "150 K": 0.433, "200 K": 0.501, "250 K": 0.546, "300 K": 0.577, "400 K": 0.615, "500 K": 0.636, "600 K": 0.649}}, "dielectric_response": {"method": "Perturbation theory in r²SCAN+rVV10 by our DFT code, on a shifted 2×2×2 mesh, with the ions' part from the harmonic modes at Γ. One soft mode can dominate that part in a cell.", "known_error": "These weren't themselves checked against measurements. In 356 oxide cells both constants were a median 2% above those of a method in VASP, whose static constant erred by about 25% against measured oxides. That one was 1.6 to 1.8 times too high for five of nine films with much La or Zr, and only 0.4 to 0.6 of the four highest measured constants, those of Nb₂O₅, SrTa₂O₆, LaLuO₃ and a bismuth borate.", "electronic_dielectric_constant": 3.34, "static_dielectric_constant": 14.4, "mean_born_charges_e": {"Al": 2.54, "Ba": 2.66, "La": 3.87, "O": -2.14, "Si": 3.09}}, "run_times": ["r²SCAN+rVV10 relaxation, perturbation theory with a field and Allen–Feldman sums in our DFT code (101 atoms): 594 s on 16 vCPUs (AMD EPYC)."]}